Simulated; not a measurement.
{"formula": "Pt3In7", "space_group": "Im-3m", "property": "phonon-limited electrical resistivity", "method": {"name": "Harmonic phonons and their coupling to the electrons by linear response in PBEsol, with spin–orbit coupling, and then the Boltzmann equation, whose result our own script scales to the converged plasma energy", "program": "dft", "known_error": "In our tests on 16 heavy metals it gave 0.6 to 1.3 times the measured resistivities, and typically 0.85 times."}, "notes": ["The mesh of phonons stands for a supercell 16 Å wide. The electrons' smearing of 0.4 eV, with which the phonons were calculated, can hide a weak charge-density wave. For the sums over the Fermi surface, the phonons and their coupling were interpolated onto a much denser mesh.", "The wire is a square one along an edge of the cubic cell, whose walls scatter every electron diffusely. Wires in other directions may differ: in our two tests on cubic metals, they gave up to 7% more in NiAl, and about twice as much in ReO₃.", "In our tests on 19 superconductors, which were without spin–orbit coupling, λ in PBEsol missed the value inferred from experiment by a factor of 1.4 on average.", "It's in PBEsol since we don't run r²SCAN's linear response with spin–orbit coupling."], "caution": "Some of these results are doubtful; see the notes after them.", "values": {"resistivity_300K_microohm_cm": 16, "resistivity_rise_300K_percent_per_K": 0.34, "resistivity_77K_microohm_cm": 3.3, "resistivity_of_8nm_wire_along_best_of_three_axes_300K_microohm_cm": 47, "current_weighted_mean_free_path_300K_nm": 14, "drude_lifetime_300K_fs": 16, "electronic_thermal_conductivity_by_wiedemann_franz_300K_W_per_m_K": 46, "plasma_energy_eV": 4.4, "root_mean_square_fermi_speed_1e6_m_per_s": 0.82, "states_of_both_spins_at_fermi_level_per_eV_per_atom": 0.23, "electron_phonon_coupling_lambda": 0.25, "transport_electron_phonon_coupling": 0.25, "phonon_energy_below_which_half_of_the_transport_coupling_lies_meV": 10, "phonon_energy_below_which_half_of_the_resistivity_at_77K_lies_meV": 9.2}, "structure": {"cell": {"a": 9.506}, "sites": [["Pt", "12e", 0.3455, 0, 0], ["In", "12d", 0.25, 0, 0.5], ["In", "16f", 0.1626, 0.1626, 0.1626]], "relaxed_in": "r²SCAN", "starting_structure": "a measured one from the Crystallography Open Database"}, "ground_state": {"method": "r²SCAN", "program": "dft", "energy_above_hull_meV_per_atom": 14, "magnetic_order": "none"}, "notes_on_the_results": {"notes": ["The values aren't for the structure given, but for the one to which it relaxes again in PBEsol without spin–orbit coupling, where its volume is 1.9% smaller.", "In μΩ cm, the resistivity is 1207 times the transport coupling, λ_tr, over the square of the plasma energy in eV, times 0.98 for how fully 300 K excites the phonons, and times 1.00 for the rest: the current favours the states that scatter least, and the bands change within kT of the Fermi level. The rise with temperature and the value at 77 K are by Ziman's formula, which at 77 K lay 10 to 80% above the full Boltzmann equation in our tests.", "The mean free path isn't scaled to the converged plasma energy, and its convergence with the mesh for the Fermi surface wasn't checked. With an eighth of the points on the mesh for the Fermi surface, the resistivity comes out 2% lower, and the wire's differs by under 1%. The full mesh's density of states is within 3% of the converged one. The phonons' own mesh wasn't refined."]}, "run_times": {"this_property": ["PBEsol single point, 2 runs (20 atoms): 5 s (3×3×3 k-mesh) and 10 s (6×6×6 k-mesh) on 4 vCPUs (Intel Xeon).", "PBEsol relaxation (20 atoms, 5×5×5 k-mesh, 5 steps): 10 s on 16 vCPUs (Intel Xeon).", "PBEsol+SOC DFPT electron–phonon coupling with its ground state, Boltzmann resistivity and Eliashberg equations (20 atoms, 4×4×4 k-mesh, 2×2×2 q-mesh, 10×10×10 fine k- and q-mesh): 1.7 h on 60 vCPUs (Intel Xeon).", "Together these used 104 vCPU-hours."]}}